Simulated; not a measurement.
{"formula": "Sr2RhSn2", "space_group": "C2/m", "property": "orbital make-up of the electronic states", "method": {"name": "r²SCAN, with Löwdin's projections of the states", "program": "our DFT code", "known_error": "In our tests on 61 crystals, our DFT code and VASP agreed within 0.05 eV on a centre and 1 point on a share nine times in ten, but another choice of orbitals often changes a share by 10 to 60% of itself, and typically moves a centre by 0.1 eV, or by 0.3 for an early metal's d and 0.7 for a metal's p."}, "notes": ["Our DFT code projects the states on free atoms' orbitals, made orthogonal by Löwdin's method, and our own script averages over energy, so counts and shares are approximate.", "A shell's centre is the mean energy of the middle 80% of its filled states, over all its element's atoms, and its marks are the means around their 10% and 90% points. Its count includes its share of the bonds, so a formally empty shell has one too.", "Energies are from the Fermi level, and states are counted down to −12 eV, or −17 for Sn 5s and Sn 5p. A shell may have gaps between its marks, so its centre is a mean and needn't be a level. Weight in a distant band can pull a mark far out, and the centre too.", "Densities of states are of both spins, and are converged to about 5%, except beside narrow peaks and in dips. Those at the Fermi level are averaged over about 0.1 eV, so beside a steep edge they take in its tail.", "The rest of the states lies in shells that aren't named, such as most elements' outer s, or in no orbital, as between the atoms. Most metals' empty p shells aren't projected on, so their neighbours' counts and shares take in part of that weight.", "The empty d shell of Sr is projected on for the shares, and not for the counts.", "The d shell of Sr is wide enough to take in part of the neighbours' states, so its weight at the Fermi level can be too high.", "These states are calculated without spin–orbit coupling, which would split Sn 5p."], "values": {"filled_shells": {"Rh 4d": {"electrons_per_atom": 8.6, "centre_eV": -2.08, "lower_mark_eV": -3.3, "upper_mark_eV": -0.9}, "Sn 5s": {"electrons_per_atom": 1.6, "centre_eV": -7.29, "lower_mark_eV": -8.4, "upper_mark_eV": -4.1}, "Sn 5p": {"electrons_per_atom": 3.3, "centre_eV": -2.03, "lower_mark_eV": -4.0, "upper_mark_eV": -0.4}}, "states_at_the_fermi_level_per_eV_per_atom": 0.51, "mean_states_per_eV_per_atom_in_ranges_from_the_fermi_level": {"−1.5 to 0 eV": 0.73, "−0.3 to 0 eV": 0.47, "0 to 0.3 eV": 0.62, "0 to 1.5 eV": 0.53}, "shares_at_the_fermi_level_percent": {"Sn 5p": 40, "Sr 4d": 29, "Rh 4d": 20, "Sn 5s": 2, "the rest": 9}, "states_at_the_fermi_level_per_eV_per_atom_of_its_element": {"Sr 4d": 0.37, "Rh 4d": 0.52, "Sn 5s": 0.027, "Sn 5p": 0.51}}, "structure": {"cell": {"a": 11.698, "b": 4.762, "c": 11.553, "beta": 116.82}, "sites": [["Sr", "4i", 0.0087, 0, 0.1669], ["Sr", "4i", 0.1864, 0, 0.6096], ["Rh", "4i", 0.2833, 0, 0.1551], ["Sn", "4i", 0.3172, 0, 0.9375], ["Sn", "4i", 0.4908, 0, 0.6255]], "relaxed_in": "r²SCAN", "starting_structure": "a calculated one from the Alexandria database"}, "ground_state": {"method": "r²SCAN", "program": "our DFT code", "energy_above_hull_meV_per_atom": 37, "magnetic_order": "none"}, "notes_on_the_results": {"notes": ["Within 1.5 eV of the Fermi level the density of states, per eV and atom and averaged over about 0.1 eV, is highest (0.96) at −1.30 eV. Within 1.5 eV of the Fermi level it is lowest (0.34) at +0.85 eV."]}, "run_times": {"this_property": ["Our DFT code, r²SCAN single point with density of states, 2 runs (10 atoms, 8×8×8 k-mesh, 15×15×15 k-mesh for the density of states): 1.9 to 2.0 min each on 16 vCPUs (AMD EPYC).", "Of these, the runs added for the analysis of the shells (methods run: r²SCAN) used 31 vCPU-minutes.", "Of these, the runs added for the analysis of the Fermi level (methods run: r²SCAN) used 33 vCPU-minutes.", "A calculation may also rest on runs that weren't added for it."]}}